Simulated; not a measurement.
{"formula": "Y2WO6", "space_group": "P4_2/mnm", "property": "band gap under pressure", "method": {"name": "r²SCAN, from cells of slightly less and more volume with the shape and atoms relaxed, at 0 K", "program": "dft", "known_error": "In our tests of r²SCAN on nine mostly stiff crystals without moments, the gap's dE/d ln V was on average 1.0 eV from the measured one and its dE/dP 7 meV per GPa, though a soft crystal's error per GPa can be many times that."}, "notes": ["The slopes leave out spin–orbit coupling, which can change them.", "The remaining notes are on the crystal's structure and ground state.", "In a wide-gap oxide of Ti, V, Nb, Ta, Mo or W, the gap in r²SCAN is typically 0 to 15% below the measured edge of absorption, by our tests."], "structure": {"cell": {"a": 4.957, "c": 9.911}, "sites": [["Y", "4e", 0, 0, 0.3325], ["W", "2a", 0, 0, 0], ["O", "4f", 0.2748, 0.2748, 0], ["O", "8j", 0.3161, 0.3161, 0.3554]], "relaxed_in": "r²SCAN", "starting_structure": "a calculated one from the Alexandria database"}, "values": {"gap_slope_with_pressure_meV_per_GPa": 16.7, "gap_slope_with_log_volume_eV": -2.91, "least_direct_gap_slope_with_log_volume_eV": -2.91, "hydrostatic_bulk_modulus_GPa": 174}, "ground_state": {"method": "r²SCAN", "program": "dft", "energy_above_hull_meV_per_atom": 95, "band_gap_eV": 3.09, "band_gap_with_spin_orbit_eV": 3.03, "magnetic_order": "none"}, "notes_on_the_results": {"notes": ["With 2% less and more volume (steps of 0.02 in ln V), and the shape and atoms relaxed, the pressure changes by +3.64 and −3.33 GPa, which is a bulk modulus of 174 GPa. Each 1% of volume changes a by 0.39% and c by 0.21%.", "The r²SCAN gap changes by +59 meV when squeezed and by −57 meV when stretched, so dE/d ln V is −2.91 eV and dE/dP is 16.7 meV per GPa.", "The gap stays direct, so the least direct gap has nearly the same slope.", "The remaining notes are on the crystal's structure and ground state.", "The crystal lies 95 meV per atom above another structure of this formula, one from the Materials Project in space group P2/c."]}, "run_times": {"this_property": ["r²SCAN relaxation in a fixed cell, 5 runs (18 atoms, 192 k-points): from 10 s (2 steps) to 14 s (5 steps) on 16 vCPUs, summing to 58 s.", "r²SCAN single point with band energies, 3 runs (18 atoms, 75 k-points): from 11 s (bands at 15 k-points) to 12 s (bands at 22 k-points) on 4 vCPUs (AMD EPYC), summing to 34 s.", "Together these used 18 vCPU-minutes."]}}